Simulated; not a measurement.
{"material": "amorphous Y₆₃Sc₂₁Zr₉Hf₇ oxynitride with 25% N", "nominal_atomic_percent": {"Hf": 2.91, "N": 14.6, "O": 43.81, "Sc": 8.73, "Y": 26.2, "Zr": 3.74}, "how_its_cells_were_made": "The learned potential PET-MAD-S 1.6 cooled 6 melts of about 100 atoms (starting temperature 3900 to 4200 K) at 86 to 270 K/ps, with its pressure corrected to DFT's, to 45% of their starting temperature, and then to 300 K in a few ps. VASP, in r²SCAN+rVV10 without spin, then relaxed each glass's atoms and volume at 0 K. Springs kept the hot anions from pairing. So fast a quench leaves more disorder than a real glass has, and the composition may really crystallise or unmix.", "cell": "Number 6 of 6. One cell's values scatter about the glass's.", "atoms_in_the_cell": {"Hf": 3, "N": 14, "O": 45, "Sc": 9, "Y": 27, "Zr": 3}, "structure": {"method": "A learned potential's quench, last relaxed in r²SCAN+rVV10 by our DFT code.", "cubic_cell_side_angstrom": 11.393, "positions_angstrom": {"Hf": [[7.53, 6.1, 9.72], [3.36, 4.83, 3.15], [1.14, 10.11, 7.93]], "N": [[2.53, 3.99, 1.46], [7.46, 0.12, 5.18], [10.39, 5.43, 7.66], [8.64, 2.09, 10.73], [11.32, 8.65, 7.32], [8.15, 11.28, 8.28], [10.93, 6.59, 4.76], [7.49, 5.44, 2.38], [2.56, 8.7, 8.92], [7.61, 6.05, 5.87], [7.89, 7.64, 8.44], [5.76, 5.29, 10.29], [5.87, 8.24, 2.79], [1.54, 2.8, 7.0]], "O": [[9.51, 7.47, 1.61], [3.15, 9.45, 3.2], [0.31, 5.35, 10.25], [3.79, 8.29, 0.34], [4.44, 4.03, 6.6], [8.95, 5.36, 10.94], [0.93, 10.87, 9.83], [0.68, 7.94, 11.26], [7.54, 3.17, 4.96], [5.55, 9.56, 8.27], [5.07, 2.49, 0.62], [8.21, 8.88, 5.68], [3.76, 3.05, 9.72], [11.08, 0.16, 7.65], [4.47, 3.21, 3.65], [6.79, 7.7, 10.99], [0.23, 9.72, 3.11], [9.65, 2.43, 7.89], [9.81, 3.59, 2.19], [0.24, 2.62, 10.21], [2.01, 5.59, 7.6], [4.64, 1.16, 5.81], [9.32, 10.4, 11.09], [5.9, 1.71, 8.56], [7.66, 4.15, 8.59], [7.83, 10.12, 2.36], [2.37, 4.54, 4.88], [9.97, 0.5, 2.25], [3.46, 11.33, 0.4], [4.61, 5.7, 1.62], [2.63, 10.4, 6.62], [10.64, 0.66, 4.96], [1.13, 1.43, 1.69], [0.11, 5.63, 1.55], [4.61, 5.99, 4.51], [2.5, 6.81, 3.04], [2.22, 1.23, 4.15], [6.25, 10.95, 11.18], [7.48, 2.03, 2.36], [4.88, 0.22, 2.95], [4.82, 6.92, 7.57], [5.22, 9.28, 5.43], [10.39, 3.38, 5.29], [3.01, 5.75, 10.36], [2.89, 7.73, 5.69]], "Sc": [[11.23, 1.87, 6.54], [4.24, 4.29, 0.04], [6.71, 7.66, 6.79], [3.56, 5.82, 6.32], [3.12, 2.7, 5.65], [10.56, 6.61, 0.16], [3.84, 8.84, 7.24], [7.07, 9.7, 4.2], [0.38, 0.33, 3.23]], "Y": [[0.37, 3.33, 1.0], [6.1, 1.65, 4.11], [3.27, 1.73, 2.04], [8.0, 0.44, 0.94], [4.98, 9.98, 1.45], [2.14, 9.63, 11.02], [0.49, 4.88, 5.97], [3.5, 11.01, 4.71], [6.09, 11.33, 7.02], [9.24, 2.06, 3.79], [9.78, 5.78, 3.02], [9.86, 9.58, 1.75], [10.54, 0.6, 9.82], [6.5, 4.98, 4.34], [8.71, 4.2, 6.56], [1.86, 3.79, 9.03], [7.89, 3.69, 1.01], [4.75, 1.1, 10.47], [9.66, 7.3, 6.57], [1.07, 8.08, 4.35], [5.4, 3.89, 8.46], [0.9, 7.01, 8.79], [4.47, 7.29, 9.86], [10.08, 4.09, 9.45], [7.5, 9.56, 9.7], [2.14, 6.48, 0.85], [9.32, 10.72, 6.37]], "Zr": [[6.33, 6.8, 1.45], [4.21, 7.94, 3.94], [7.93, 1.84, 8.88]]}}, "density": {"method": "The volume that VASP's r²SCAN+rVV10 gave after the learned potential's quench.", "known_error": "It was 4% from the measured density (root mean square) in 45 oxide glasses and dense films.", "g_per_cm3": 5.09}, "thermal_conductivity": {"method": "Calculated by the harmonic theory of Allen and Feldman, in r²SCAN+rVV10 without spin, by our plane-wave PAW DFT code. That relaxed the cell's atoms again at its volume, to 0.003 eV/Å, and found its force constants by perturbation theory, at 500 eV and Γ. They were interpolated to 4×4×4 wavevectors, with the long-ranged forces of the Born charges. A mode's diffusivity sums its couplings to the others by the heat flux, and we gave that sum's delta function a Gaussian's standard deviation of 1 meV, which is four spacings of the lower half of the modes. The modes have Bose–Einstein statistics, and the structure is frozen at every temperature. Anharmonicity, the long free paths of sound waves, any electrons' heat and a film's interfaces are left out.", "known_error": "It usually reads low, and it failed its check on films. For about 55 bulk oxide glasses at room temperature, it gave a median 0.8 of the measured value, and 0.65 to 1.1 for eight in ten. About a quarter of those were measured as diffusivities, which we multiplied by our own heat capacities. For 19 oxide and nitride films the median was 0.8 too, but that range was 0.5 to 1.6, and it predicted the changes between one laboratory's films no better than assuming none. In–Zn and In–Ga–Zn oxides read 0.45 to 0.75, and no oxide of Hf or Zr could be checked. Other temperatures are nearly unchecked, and the cold values can be much lower still, as Si₃N₄'s was at 100 K.", "at_300_k_w_per_m_k": 0.852, "along_x_y_and_z_at_300_k_w_per_m_k": [0.847, 0.904, 0.804], "by_temperature_w_per_m_k": {"100 K": 0.449, "150 K": 0.613, "200 K": 0.725, "250 K": 0.8, "300 K": 0.852, "400 K": 0.913, "500 K": 0.946, "600 K": 0.965}}, "dielectric_response": {"method": "Perturbation theory in r²SCAN+rVV10 by our DFT code, on a shifted 2×2×2 mesh, with the ions' part from the harmonic modes at Γ. One soft mode can dominate that part in a cell.", "known_error": "These weren't themselves checked against measurements. In 356 oxide cells both constants were a median 2% above those of a method in VASP, whose static constant erred by about 25% against measured oxides. That one was 1.6 to 1.8 times too high for five of nine films with much La or Zr, and only 0.4 to 0.6 of the four highest measured constants, those of Nb₂O₅, SrTa₂O₆, LaLuO₃ and a bismuth borate.", "electronic_dielectric_constant": 4.61, "static_dielectric_constant": 18.6, "mean_born_charges_e": {"Hf": 4.3, "N": -3.09, "O": -2.51, "Sc": 3.54, "Y": 3.66, "Zr": 4.28}}, "notes_on_the_results": {"remarks": ["2 of the 6 melts showed Bragg peaks at first, and ended amorphous only when cooled again, faster."]}, "run_times": ["r²SCAN+rVV10 relaxation, perturbation theory with a field and Allen–Feldman sums in our DFT code (101 atoms): 792 s on 16 vCPUs (AMD EPYC)."]}